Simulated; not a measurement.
{"formula": "KF", "space_group": "Fm-3m", "property": "relaxed structure and ground state", "method": {"name": "vdW-DF3-opt2", "program": "VASP 6.6.1", "in_general": "The crystal is relaxed with density functional theory in VASP, a plane-wave PAW code, using vdW-DF3-opt2, a nonlocal van der Waals functional, with spin. DFT starts from a learned potential's guess (PET-MAD or PET-OMat) where that lies near the starting structure, and from the starting structure too where the guess goes far. A few collinear magnetic orders are tried wherever a moment survives, and the relaxation keeps the starting symmetry unless such an order lowers it. All this is at 0 K, for perfectly ordered crystals, without zero-point energy, spin–orbit coupling or a Hubbard U. VASP gives the energies, forces and stresses, and our own optimiser moves the atoms and the cell, with the stress corrected for the finite cutoff."}, "values": {"volume_Å3_per_atom": 18.73, "density_g_per_cm3": 2.58, "formation_energy_eV_per_atom": -2.876, "band_gap_eV": 6.09, "least_direct_gap_eV": 6.09, "magnetic_order": "none"}, "structure": {"cell": {"a": 5.311}, "sites": [["K", "4a", 0, 0, 0], ["F", "4b", 0.5, 0.5, 0.5]], "relaxed_in": "vdW-DF3-opt2", "starting_structure": "a measured one from the Crystallography Open Database", "before_relaxation": {"space_group": "Fm-3m", "cell": {"a": 5.347}, "sites": [["K", "4a", 0, 0, 0], ["F", "4b", 0.5, 0.5, 0.5]]}}, "measured": ["Measured at an unlisted temperature: a = 5.347 Å (Wyckoff, Crystal Structures, volume 1, 1963; COD 9008652). The relaxed volume is 2.0% smaller."], "notes_on_the_results": {"notes": ["Relaxed KF: space group Fm-3m, 2 atoms in the primitive cell, 18.73 Å³ per atom, 2.58 g/cm³", "Neighbours: K has 6 F at 2.66 Å [KF₆ octahedron]. F has 6 K at 2.66 Å. The shortest K–K distance is 3.76 Å.", "Formation energy: −2.876 eV per atom, from bcc K (space group Im-3m) and F₂ molecules.", "Magnetism: no moments survive from a start with parallel spins.", "Band gap (vdW-DF3-opt2): 6.09 eV, direct, at Γ."]}, "run_times": {"this_calculation": ["VASP, vdW-DF3-opt2 single point, 2 runs (2 atoms): 7 s (5×5×5 k-mesh, spin-polarised, light settings) and 10 s (8×8×8 k-mesh) on 16 vCPUs (AMD EPYC).", "The learned potential PET-OMat, finite-difference Hessian to precondition DFT's relaxation (2 atoms): 9 s on 4 vCPUs (AMD EPYC).", "VASP, vdW-DF3-opt2 relaxation (2 atoms, 5×5×5 k-mesh, 2 steps): 12 s on 16 vCPUs (AMD EPYC).", "VASP, vdW-DF3-opt2 single point with band energies (2 atoms, 6×6×6 k-mesh, bands at 70 k-points): 15 s on 16 vCPUs (AMD EPYC).", "Together these used 12 vCPU-minutes."]}}